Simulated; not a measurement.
{"formula": "Mg3CdBr8", "space_group": "R-3m", "property": "electric field gradients and quadrupole couplings", "method": {"name": "r²SCAN+rVV10", "program": "dft", "known_error": "In our tests on 74 crystals, 83 quadrupole couplings of various elements lay typically 10% from the measured ones, and within 25% four times in five, though small ones can be far off."}, "notes": ["The gradients are for atoms at rest. Vzz is the tensor's principal value of largest size. A coupling is the size of eQVzz/h, for the isotope's tabulated quadrupole moment Q (Stone, IAEA, INDC(NDS)-0833, 2021). A site's number counts its element's sites in the structure's order.", "The remaining notes are on the crystal's structure and ground state.", "The gap of a halide in r²SCAN+rVV10 is typically 25 to 35% too narrow, by our tests."], "caution": "Some of these results are doubtful; see the notes after them.", "values": {"sites": {"Mg": {"Vzz_1e21_V_per_m2": 0.147, "asymmetry": 0.82, "isotope": "25Mg", "quadrupole_coupling_size_MHz": 0.709, "highest_NQR_line_MHz": 0.193}, "Cd": {"Vzz_1e21_V_per_m2": 1.09, "asymmetry": 0.0}, "Br1": {"Vzz_1e21_V_per_m2": -4.5, "asymmetry": 0.0, "Vzz_axis": "along c", "isotope": "79Br", "quadrupole_coupling_size_MHz": 33.6, "highest_NQR_line_MHz": 16.8}, "Br2": {"Vzz_1e21_V_per_m2": -4.5, "asymmetry": 0.75, "Vzz_axis": "at 48° to its shortest bond (to Mg)", "isotope": "79Br", "quadrupole_coupling_size_MHz": 33.6, "highest_NQR_line_MHz": 18.3}}}, "structure": {"cell": {"a": 7.743, "c": 18.864}, "sites": [["Mg", "9d", 0.5, 0, 0.5], ["Cd", "3b", 0, 0, 0.5], ["Br", "6c", 0, 0, 0.246], ["Br", "18h", 0.1618, 0.8382, 0.0859]], "relaxed_in": "r²SCAN+rVV10", "starting_structure": "a calculated one from the Alexandria database"}, "ground_state": {"method": "r²SCAN+rVV10", "program": "dft", "energy_above_hull_meV_per_atom": 5, "magnetic_order": "none"}, "notes_on_the_results": {"notes": ["By Löwdin's projections, Br1's p orbital along the axis of Vzz holds 1.92 electrons, and the two across it 1.89 each on average; Br2's p orbital along the axis of Vzz holds 1.91 electrons, and the two across it 1.88 each on average. These counts move charge from anions to cations, so they compare only between sites with like neighbours, and to about 0.03 electron. In our tests an imbalance of under 0.2 electron followed the gradient poorly.", "Where the asymmetry is near 1, Vzz's sign and axis say little.", "The remaining notes are on the crystal's structure and ground state.", "The crystal's relaxation began in space group C2/m with 12 atoms in the primitive cell, and ended within 0.03 Å of the higher symmetry of space group R-3m."]}, "run_times": {"this_property": ["r²SCAN+rVV10 single point with electric field gradients (12 atoms, 5×5×5 k-mesh): 31 s on 4 vCPUs (Intel Xeon).", "r²SCAN+rVV10 single point (12 atoms, 5×5×5 k-mesh): 29 s on 4 vCPUs (Intel Xeon).", "Together these used 4.0 vCPU-minutes."]}}